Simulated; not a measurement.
{"formula": "Ba4BiAsO", "space_group": "Cmcm", "property": "Bader charges", "method": {"name": "r²SCAN+rVV10, with Bader's analysis of the density", "program": "our DFT code", "known_error": "In our tests on over 100 crystals, our DFT code's and VASP's mean charges of an element differed by 0.01 e in the median, and by about 0.3 e at most, in perchlorates, where our DFT code's match a calculation with all the electrons."}, "notes": ["A Bader charge is not an oxidation state: in a salt it's usually smaller, and in an alloy it also counts how the atoms share the space.", "Our own script averages the atoms' charges, and gives any maximum of the density on a bond between two like atoms of a non-metal or metalloid to those atoms.", "The values leave out spin–orbit coupling.", "The remaining notes are on the crystal's structure and ground state.", "The ground state's two gaps alone don't show whether spin–orbit coupling has inverted the bands.", "Without spin–orbit coupling, the gap in r²SCAN+rVV10 of a compound of Pb, Bi or Po can be far wider than the real one, as it is in PbTe and Bi₂Te₃.", "With spin–orbit coupling a gap in r²SCAN+rVV10 is usually too narrow, unless the bands are inverted, so it needn't be nearer the real one than the gap without."], "values": {"mean_charges_e": {"Ba": 1.31, "Bi": -1.85, "As": -1.93, "O": -1.48}, "mean_basin_volumes_Å3": {"Ba": 29.4, "Bi": 58.8, "As": 50.7, "O": 16.7}}, "structure": {"cell": {"a": 7.333, "b": 18.042, "c": 7.379}, "sites": [["Ba", "4c", 0, 0.0649, 0.25], ["Ba", "4c", 0, 0.4143, 0.25], ["Ba", "8d", 0.25, 0.25, 0], ["Bi", "4c", 0, 0.6089, 0.25], ["As", "4c", 0, 0.8825, 0.25], ["O", "4c", 0, 0.2635, 0.25]], "relaxed_in": "r²SCAN+rVV10", "starting_structure": "a calculated one from the Alexandria database"}, "ground_state": {"method": "r²SCAN+rVV10", "program": "our DFT code", "energy_above_hull_meV_per_atom": 19, "magnetic_order": "none"}, "notes_on_the_results": {"notes": ["The remaining notes are on the crystal's structure and ground state.", "The crystal lies 19 meV per atom above another structure of this formula, one from OQMD in space group I4mm."]}, "run_times": {"this_property": ["Our DFT code, r²SCAN+rVV10 single point with Bader charges (14 atoms, 72 k-points): 44 s on 4 vCPUs (AMD EPYC)."]}}